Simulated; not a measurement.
{"formula": "ZrBr3", "space_group": "P6_3/mcm", "property": "a calculation that gave no result", "of": {"calculation": "a fit to the energies of spin orders", "settings": {"transition": "Néel"}}, "method": {"name": "a fit to the energies of spin orders, for the crystal as relaxed in r²SCAN+rVV10", "program": "The DFT code for the ground state"}, "notes": ["The remaining notes are on the crystal's structure and ground state.", "r²SCAN+rVV10 can choose the wrong magnetic order, or give one to a crystal that really has none."], "caution": "The crystal's structure or ground state is in some doubt; see the notes after the results.", "structure": {"cell": {"a": 6.748, "c": 6.211}, "sites": [["Zr", "2b", 0, 0, 0], ["Br", "6g", 0.3267, 0, 0.25]], "relaxed_in": "r²SCAN+rVV10", "starting_structure": "a calculated one from the Materials Project"}, "ground_state": {"method": "r²SCAN+rVV10", "program": "dft", "energy_above_hull_meV_per_atom": 0, "magnetic_order": "antiferromagnetic"}, "notes_on_the_results": {"notes": ["The calculation in r²SCAN+rVV10 gave no ordering temperature. The couplings were to be fitted to the energies of collinear orders. 13 runs were made, in cells of up to 32 atoms, of which 5 are left out, for moments that changed their sizes or directions. The k-meshes have 24 to 75 points. That leaves too few to fix the couplings, so there are no values. Spins that turn over or change size with their order don't follow a Heisenberg model.", "The remaining notes are on the crystal's structure and ground state.", "In r²SCAN+rVV10, a gap as narrow as this crystal's is often half the real one, or less."]}, "run_times": {"this_calculation": ["r²SCAN+rVV10 single point, 18 runs (spin-polarised): from 8 s (16 atoms, 75 k-points) to 20 s (32 atoms, 24 k-points) on 16 vCPUs (AMD EPYC), summing to 3.5 min.", "r²SCAN+rVV10 single point, 4 runs (8 atoms, 5×5×5 k-mesh, spin-polarised): 10 to 18 s each on 4 vCPUs (AMD EPYC), summing to 56 s.", "Together these used 60 vCPU-minutes."]}}